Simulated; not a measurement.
{"formula": "ZnCoIrO6", "space_group": "P-31c", "property": "Mössbauer parameters", "of": {"nucleus": "193Ir"}, "method": {"name": "r²SCAN", "program": "dft", "known_error": "These runs use the DFT code's usual PAW data, as the ground state did."}, "notes": ["The hyperfine field rests on the calculated magnetic order, leaves out its orbital and dipolar parts, which can be as large, and isn't given as a value. It has hardly been tested at this nucleus, and may be several times off.", "Spin–orbit coupling is left out, which can move the gradients at and beside Ir. In our tests it moved some heavy elements' by next to nothing, and Bi's in Bi₂Se₃ by over half.", "The gradients are those of the magnetic state, whose order, uneven filling of the orbitals or slight distortion can give a site a gradient or an asymmetry that the structure's symmetry forbids.", "The gradient at Ir depends on how its open d shell is filled, which spin–orbit coupling, left out here, can change. In our tests on four salts of Fe with nearly degenerate d orbitals, the splittings were mostly 1.6 to 3 times too large.", "The remaining notes are on the crystal's structure and ground state.", "The magnetic orders were compared without spin–orbit coupling, which is strong on Ir, and can change which is lowest.", "r²SCAN+U can choose the wrong magnetic order, or give one to a crystal that really has none."], "caution": "The crystal's structure or ground state is in some doubt; see the notes after the results.", "structure": {"cell": {"a": 4.916, "c": 8.726}, "sites": [["Zn", "2b", 0, 0, 0], ["Co", "2c", "1/3", "2/3", 0.25], ["Ir", "2d", "2/3", "1/3", 0.25], ["O", "12i", 0.0038, 0.358, 0.132]], "relaxed_in": "r²SCAN+U (U = 2.3 eV on Co)", "starting_structure": "a calculated one from the Alexandria database"}, "values": {"sites": {"Ir": {"isomer_shift_mm_per_s": 1.01, "quadrupole_splitting_mm_per_s": 1.1, "Vzz_1e21_V_per_m2": 7.12, "asymmetry": 0.13, "Vzz_axis": "along c", "contact_hyperfine_field_T": null}}}, "ground_state": {"method": "r²SCAN+U", "program": "dft", "energy_above_hull_meV_per_atom": 133, "magnetic_order": "antiferromagnetic"}, "notes_on_the_results": {"notes": ["The parameters are for atoms at rest. Velocities are for the γ ray of 73 keV. They are calculated without the U, on the structure and in the magnetic order that r²SCAN+U gave. The splitting has the sign of eQVzz, for the ground level's tabulated quadrupole moment Q of +751 mb (Stone, IAEA, INDC(NDS)-0833, 2021).", "At Ir the calculation gives a contact hyperfine field of size 55.1 T.", "By Löwdin's projections in the DFT code, Ir's d orbitals hold 6.58 electrons, and dxy + dx²−y² − (dxz + dyz)/2 − dz² is −0.04, with z along the axis of Vzz. These counts move charge from anions to cations, so they compare only between sites with like neighbours, and to about 0.03 electron. A positive imbalance makes Vzz more positive, but uneven p orbitals, which aren't counted, often outweigh it.", "The isomer shift is against Ir metal, from the density at the nucleus by a straight line that is fitted to the measured shifts of 7 sites. So few sites make the known error itself unsure, and five of them are complex ions, which we calculated in salts of our own choice.", "The remaining notes are on the crystal's structure and ground state.", "In its magnetic order, a distortion strains the crystal by up to 0.3% and shifts atoms by up to 0.02 Å, which is averaged out in the structure that is given.", "The crystal comes out as a metal with its U, which suits insulators: a U favours moments, and an order of charges or orbitals that would open a gap can be missed."]}, "run_times": {"this_property": ["r²SCAN single point with electric field gradients (36 atoms, 270 k-points, spin-polarised): 71 s on 16 vCPUs (Intel Xeon).", "r²SCAN single point with electric field gradients on a coarser k-mesh as a check (36 atoms, 160 k-points, spin-polarised): 94 s on 16 vCPUs (Intel Xeon).", "r²SCAN single point, 2 runs (36 atoms, spin-polarised): 10 s (24 k-points) and 46 s (224 k-points) on 16 vCPUs (AMD EPYC).", "r²SCAN single point (36 atoms, 224 k-points, spin-polarised): 1.8 min on 16 vCPUs (AMD EPYC).", "Together these used 87 vCPU-minutes."]}}